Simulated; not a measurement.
{"series": "Crystals in I4/mmm with 1 La, 2 Si and 2 X in the primitive cell (further candidates)", "what_changes": "the element X, and at times its site or the structure's type", "about": "These values are gathered from the members' own records, and the series may have further members that aren't given here. A pair of members is compared in the methods that have both. The methods disagree on it if two put it in opposite orders, each by more than any stated margin, and it's otherwise too close to tell if one is within that margin. Signs are counted likewise. A percentage is null where the mean size is within the margin. Agreement between methods doesn't show that they're right.", "quantities": [{"quantity": "the mean ρλ at 295 K, in 1e-16 Ω m²", "methods_and_checks": ["Plane-wave PAW DFT, on perfect crystals, each at its functional's own 0 K lattice."], "members": [{"member": "LaCu2Si2 (space group I4/mmm)", "r²SCAN": 15.2, "PBEsol": 15.1, "RPBE": 16.2, "r²SCAN with spin–orbit coupling": 15.2, "LAK": 15.5, "TASK": 15.4, "HSE06": 15.2}, {"member": "LaPd2Si2 (space group I4/mmm)", "r²SCAN": 12.2, "PBEsol": 11.9, "RPBE": 12.4, "r²SCAN with spin–orbit coupling": 12.3, "LAK": 12.2, "TASK": 12.3, "HSE06": 12.3}, {"member": "LaOs2Si2 (space group I4/mmm)", "r²SCAN": 16.1, "PBEsol": 14.1, "RPBE": 15.2, "r²SCAN with spin–orbit coupling": 16.3, "LAK": 15.9, "TASK": 16.0, "HSE06": 16.7}], "agreement": {"margin": 0.05, "all methods": {"on_each_member's_sign": {"agree": 3, "disagree": 0}, "on_each_pair's_order": {"agree": 2, "disagree": 1}}, "PBEsol against r²SCAN": {"on_each_member's_sign": {"agree": 3, "disagree": 0}, "on_each_pair's_order": {"agree": 2, "disagree": 1}, "mean_difference": -0.8, "mean_absolute_difference_as_percent_of_the_mean_size": 5.5, "mean_absolute_difference_in_changes_between_members_as_percent_of_their_mean_size": 48.7}, "RPBE against r²SCAN": {"on_each_member's_sign": {"agree": 3, "disagree": 0}, "on_each_pair's_order": {"agree": 2, "disagree": 1}, "mean_difference": 0.1, "mean_absolute_difference_as_percent_of_the_mean_size": 4.8, "mean_absolute_difference_in_changes_between_members_as_percent_of_their_mean_size": 48.7}, "r²SCAN with spin–orbit coupling against r²SCAN": {"on_each_member's_sign": {"agree": 3, "disagree": 0}, "on_each_pair's_order": {"agree": 3, "disagree": 0}, "mean_difference": 0.1, "mean_absolute_difference_as_percent_of_the_mean_size": 0.7, "mean_absolute_difference_in_changes_between_members_as_percent_of_their_mean_size": 5.1}, "LAK against r²SCAN": {"on_each_member's_sign": {"agree": 3, "disagree": 0}, "on_each_pair's_order": {"agree": 3, "disagree": 0}, "mean_difference": 0.0333, "mean_absolute_difference_as_percent_of_the_mean_size": 1.1, "mean_absolute_difference_in_changes_between_members_as_percent_of_their_mean_size": 12.8}, "TASK against r²SCAN": {"on_each_member's_sign": {"agree": 3, "disagree": 0}, "on_each_pair's_order": {"agree": 3, "disagree": 0}, "mean_difference": 0.0667, "mean_absolute_difference_as_percent_of_the_mean_size": 0.9, "mean_absolute_difference_in_changes_between_members_as_percent_of_their_mean_size": 7.7}, "HSE06 against r²SCAN": {"on_each_member's_sign": {"agree": 3, "disagree": 0}, "on_each_pair's_order": {"agree": 3, "disagree": 0}, "mean_difference": 0.233, "mean_absolute_difference_as_percent_of_the_mean_size": 1.6, "mean_absolute_difference_in_changes_between_members_as_percent_of_their_mean_size": 15.4}}}, {"quantity": "the bulk's mean phonon-limited resistivity at 295 K, in µΩ cm", "methods_and_checks": ["Plane-wave PAW DFT, on perfect crystals, each at its functional's own 0 K lattice. The linearised Boltzmann equation was solved with harmonic phonons and their couplings from density-functional perturbation theory. It leaves out thermal expansion, anharmonicity, defects, and scattering by other electrons or by spins. A mean resistivity is that of the mean conductivity. A mean free path is the Fermi surface's ρλ over the resistivity, unless it's weighted by the current. This method missed its lab check. At room temperature the main method differed from the measured phonon-limited resistivities of 10 compounds by a factor of 1.6 on average (7 too low). Studies of one compound can differ by 70%. It differed from 16 less certain values, most of which include defects' resistance, by a factor of 1.9 on average (15 too low)."], "members": [{"member": "LaCu2Si2 (space group I4/mmm)", "r²SCAN": 12.8, "PBEsol": 11.9, "RPBE": 12.3, "r²SCAN with spin–orbit coupling": 12.8}, {"member": "LaPd2Si2 (space group I4/mmm)", "r²SCAN": 17.2, "PBEsol": 18.3, "RPBE": 18.3, "r²SCAN with spin–orbit coupling": 17.6}, {"member": "LaOs2Si2 (space group I4/mmm)", "r²SCAN": 18.4, "PBEsol": 16.8, "RPBE": 19.2, "r²SCAN with spin–orbit coupling": 21.1}], "agreement": {"margin": 0.05, "all methods": {"on_each_member's_sign": {"agree": 3, "disagree": 0}, "on_each_pair's_order": {"agree": 2, "disagree": 1}}, "PBEsol against r²SCAN": {"on_each_member's_sign": {"agree": 3, "disagree": 0}, "on_each_pair's_order": {"agree": 2, "disagree": 1}, "mean_difference": -0.467, "mean_absolute_difference_as_percent_of_the_mean_size": 7.4, "mean_absolute_difference_in_changes_between_members_as_percent_of_their_mean_size": 48.2}, "RPBE against r²SCAN": {"on_each_member's_sign": {"agree": 3, "disagree": 0}, "on_each_pair's_order": {"agree": 3, "disagree": 0}, "mean_difference": 0.467, "mean_absolute_difference_as_percent_of_the_mean_size": 5.0, "mean_absolute_difference_in_changes_between_members_as_percent_of_their_mean_size": 28.6}, "r²SCAN with spin–orbit coupling against r²SCAN": {"on_each_member's_sign": {"agree": 3, "disagree": 0}, "on_each_pair's_order": {"agree": 3, "disagree": 0}, "mean_difference": 1.03, "mean_absolute_difference_as_percent_of_the_mean_size": 6.4, "mean_absolute_difference_in_changes_between_members_as_percent_of_their_mean_size": 48.2}}}, {"quantity": "the mean resistivity of a 10 nm square line with diffuse walls at 295 K, in µΩ cm", "methods_and_checks": ["Plane-wave PAW DFT, on perfect crystals, each at its functional's own 0 K lattice. Each film or square line is a flawless single crystal at 295 K, with the bulk's bands, and with walls that are assumed to scatter every electron diffusely. Grain boundaries, liners, surface states and confinement are left out, so the narrowest widths only show that model's limit. It's solved in the relaxation-time approximation, in which each state takes the transport time of the nearest patch of the Fermi surface in the bulk's full Boltzmann solution for scattering by phonons. A mean is over 192 evenly spread orientations, as for long grains in series. This model passed its lab check on elemental metals' films. With diffuse faces the main method differed from 16 measured rises in resistivity of thin single-crystal films, of 6 elemental metals and nearly all from one laboratory, by 39% on average (12 too low), where our limit for passing is 50%, and gave about half of the one magnet's. It differed from 12 less certain values by a factor of 1.5 on average. An earlier study of this model missed a stricter limit on more films. Lines are unchecked. No compound has a firm check."], "members": [{"member": "LaCu2Si2 (space group I4/mmm)", "r²SCAN": 27.6, "PBEsol": 26.6, "RPBE": 27.9, "r²SCAN with spin–orbit coupling": 27.6}, {"member": "LaPd2Si2 (space group I4/mmm)", "r²SCAN": 33.6, "PBEsol": 34.9, "RPBE": 35.3, "r²SCAN with spin–orbit coupling": 34.3}, {"member": "LaOs2Si2 (space group I4/mmm)", "r²SCAN": 40.3, "PBEsol": 35.5, "RPBE": 38.6, "r²SCAN with spin–orbit coupling": 42.4}], "agreement": {"margin": 0.2, "all methods": {"on_each_member's_sign": {"agree": 3, "disagree": 0}, "on_each_pair's_order": {"agree": 3, "disagree": 0}}, "PBEsol against r²SCAN": {"on_each_member's_sign": {"agree": 3, "disagree": 0}, "on_each_pair's_order": {"agree": 3, "disagree": 0}, "mean_difference": -1.5, "mean_absolute_difference_as_percent_of_the_mean_size": 7.0, "mean_absolute_difference_in_changes_between_members_as_percent_of_their_mean_size": 48.0}, "RPBE against r²SCAN": {"on_each_member's_sign": {"agree": 3, "disagree": 0}, "on_each_pair's_order": {"agree": 3, "disagree": 0}, "mean_difference": 0.1, "mean_absolute_difference_as_percent_of_the_mean_size": 3.6, "mean_absolute_difference_in_changes_between_members_as_percent_of_their_mean_size": 26.8}, "r²SCAN with spin–orbit coupling against r²SCAN": {"on_each_member's_sign": {"agree": 3, "disagree": 0}, "on_each_pair's_order": {"agree": 3, "disagree": 0}, "mean_difference": 0.933, "mean_absolute_difference_as_percent_of_the_mean_size": 2.8, "mean_absolute_difference_in_changes_between_members_as_percent_of_their_mean_size": 16.5}}}]}